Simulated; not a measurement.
{"formula": "Ba3Al2N4", "space_group": "Pnna", "property": "electronic permittivity and Born charges", "method": {"name": "HSE06 perturbation theory, with the ions held, on the structure from r²SCAN", "program": "dft", "known_error": "In our tests of HSE06 on 19 crystals without moments, the electronic permittivity was typically 2% from the measured one, and at worst 35% too low."}, "notes": ["Those differ slightly, which adds to the error of any difference between the runs, and can by itself fail a check.", "The indices and the reflectance, at normal incidence, hold well below the gap and above the vibrations, and the polarisability is by Clausius and Mossotti's relation. A single permittivity is a mean over directions, and the single index and the reflectance follow from the mean electronic permittivity. The principal indices are listed lowest first, and the birefringence is their spread.", "Tensors have x along a and y in the plane of a and b, and a Born tensor is that of the atom at its site's listed position, with a row for each direction of the field. An element's sites are numbered in the structure's order.", "The structure's stability wasn't tested in HSE06.", "The remaining notes are on the crystal's structure and ground state.", "The gap in r²SCAN is typically 20 to 30% too narrow, by our tests."], "caution": "Some of these results are doubtful; see the notes after them.", "structure": {"cell": {"a": 6.208, "b": 10.192, "c": 10.07}, "sites": [["Ba", "4c", 0.25, 0, 0.0925], ["Ba", "8e", 0.1174, 0.156, 0.4144], ["Al", "4c", 0.25, 0, 0.7682], ["Al", "4d", 0.6736, 0.25, 0.25], ["N", "8e", 0.0354, 0.0991, 0.6721], ["N", "8e", 0.1436, 0.6452, 0.633]], "relaxed_in": "r²SCAN", "starting_structure": "a calculated one from the Materials Project"}, "values": {"electronic_permittivity": 5.52, "refractive_index": 2.35, "principal_refractive_indices": [2.333, 2.34, 2.376], "birefringence": 0.043, "reflectance_below_the_gap": 0.162, "electronic_polarisability_Å3_per_formula_unit": 22.9, "electronic_permittivity_tensor": [[5.44, 0, 0], [0, 5.48, 0], [0, 0, 5.65]], "born_charges_e": [{"site": "Ba1", "mean": 2.79, "tensor": [[2.97, -0.07, 0], [-0.12, 2.39, 0], [0, 0, 3.01]]}, {"site": "Ba2", "mean": 2.67, "tensor": [[2.68, -0.31, 0.25], [-0.35, 2.63, 0.01], [0.19, 0.09, 2.7]]}, {"site": "Al1", "mean": 2.14, "tensor": [[1.85, -0.16, 0], [-0.17, 2.8, 0], [0, 0, 1.76]]}, {"site": "Al2", "mean": 2.14, "tensor": [[1.69, 0, 0], [0, 2.89, -0.05], [0, -0.01, 1.82]]}, {"site": "N1", "mean": -3.06, "tensor": [[-3.06, -0.18, -0.53], [-0.08, -3.14, 0.06], [-0.4, 0.06, -2.99]]}, {"site": "N2", "mean": -3.13, "tensor": [[-2.87, 0.24, -0.39], [0.21, -3.53, -0.02], [-0.38, -0.01, -3.0]]}]}, "ground_state": {"method": "r²SCAN", "program": "dft", "energy_above_hull_meV_per_atom": 0, "magnetic_order": "none"}, "notes_on_the_results": {"notes": ["The field's k-mesh was a little too coarse. So HSE06's response is corrected by two thirds of the change that r²SCAN shows from that mesh to a converged one, since HSE06's electronic permittivity changed by about that share in our tests. Uncorrected, the mean electronic permittivity is 5.48."]}, "run_times": {"this_property": ["HSE06 single point (36 atoms, 12 k-points): 45 s on 16 vCPUs (AMD EPYC).", "HSE06 DFPT permittivity and Born charges with their ground state (36 atoms, 12 k-points): 19 min on 32 vCPUs (AMD EPYC).", "r²SCAN DFPT permittivity and Born charges with their ground state (36 atoms, 12 k-points): 2.5 min on 16 vCPUs (AMD EPYC).", "r²SCAN DFPT permittivity and Born charges with their ground state (36 atoms, 24 k-points, further k-points of its own for the field's response): 45 s on 16 vCPUs (AMD EPYC).", "Together these used 11 vCPU-hours."]}}